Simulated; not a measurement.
{"series": "Single impacts of Ar at 75 eV on a rearranged form of amorphous SiO₂ with F, along the normal", "what_changes": "the aim", "about": "These values are gathered from the members' own records, and the series may have further members that aren't given here. A pair of members is compared in the methods that have both. The methods disagree on it if two put it in opposite orders, each by more than any stated margin, and it's otherwise too close to tell if one is within that margin. Signs are counted likewise. A percentage is null where the mean size is within the margin. Agreement between methods doesn't show that they're right.", "quantities": [{"quantity": "the share of its energy that the projectile takes away, in %", "methods_and_checks": ["Each value is from one trajectory of a neutral atom into a slab at rest, by Born–Oppenheimer dynamics in VASP in the functional that is named. It hasn't been checked against measurements. The periodic cells are small, which can change what leaves and the damage. Such cells were tested against much larger ones with Ar, on a learned potential. Where either cell lost an atom off its top, both lost as many in about 70%. The counts of broken bonds differed by 28% of their mean. Bonds are judged by distance."], "members": [{"member": "a point 0.1 Å from the highest Si atom", "note": "In r²SCAN: The Ar is reflected, and keeps 7.89 eV (10.5% of its energy). Nothing else leaves within 167 fs. Loose when it was stopped, with its fate open: F (8.8 Å beneath the host's top, going down with 0.5 eV along the normal). The computing time ran out before the impact was over, so the slab wasn't relaxed. The run in r²SCAN was stopped early, at 167 fs. Its own record lists a doubt.", "r²SCAN": 10.5}, {"member": "a point 0.1 Å from the highest atom, which is F", "note": "In r²SCAN: The Ar hasn't left by the end, when it's 2.9 Å beneath the host's top, with 3.0 eV of kinetic energy. It's going down, with 2.1 eV along the normal. Nothing leaves within 127 fs. Loose when it was stopped, with its fate open: F (1.8 Å beyond the slab's back, going down with 5.1 eV along the normal). The computing time ran out before the impact was over, so the slab wasn't relaxed. The run in r²SCAN was stopped early, at 127 fs. Its own record lists a doubt."}, {"member": "a point 0.1 Å from the middle of the widest gap between the top atoms", "note": "In r²SCAN: The Ar goes right through the slab, and keeps 4.83 eV (6.4% of its energy). Nothing else leaves within 332 fs. The impact reaches the slab's back, so the slab wasn't relaxed. Its own record lists a doubt."}, {"member": "point 1 of an evenly scattered sequence", "note": "In r²SCAN: The Ar hasn't left by the end, when it's 1.6 Å beneath the host's top, with 0.2 eV of kinetic energy. Knocked out through the back: O. The impact reaches the slab's back, so the slab wasn't relaxed. Its own record lists a doubt.", "r²SCAN": 0.0}]}, {"quantity": "the projectile's greatest depth beneath the host's highest atom, in Å", "methods_and_checks": ["Each value is from one trajectory of a neutral atom into a slab at rest, by Born–Oppenheimer dynamics in VASP in the functional that is named. It hasn't been checked against measurements."], "members": [{"member": "a point 0.1 Å from the highest Si atom", "note": "The run in r²SCAN was stopped early, at 167 fs. Its own record lists a doubt.", "r²SCAN": -0.47}, {"member": "a point 0.1 Å from the highest atom, which is F", "note": "In r²SCAN it was still inside the slab, and might yet have gone deeper. The run in r²SCAN was stopped early, at 127 fs. Its own record lists a doubt."}, {"member": "a point 0.1 Å from the middle of the widest gap between the top atoms", "note": "It goes right through the slab. Its own record lists a doubt."}, {"member": "point 1 of an evenly scattered sequence", "note": "Its own record lists a doubt.", "r²SCAN": 2.12}]}, {"quantity": "the greatest kinetic energy of any of the slab's atoms, in eV", "methods_and_checks": ["Each value is from one trajectory of a neutral atom into a slab at rest, by Born–Oppenheimer dynamics in VASP in the functional that is named. It hasn't been checked against measurements."], "members": [{"member": "a point 0.1 Å from the highest Si atom", "note": "The run in r²SCAN was stopped early, at 167 fs. Its own record lists a doubt.", "r²SCAN": 24.15}, {"member": "a point 0.1 Å from the highest atom, which is F", "note": "The run in r²SCAN was stopped early, at 127 fs. Its own record lists a doubt."}, {"member": "a point 0.1 Å from the middle of the widest gap between the top atoms", "note": "Its own record lists a doubt.", "r²SCAN": 8.91}, {"member": "point 1 of an evenly scattered sequence", "note": "Its own record lists a doubt.", "r²SCAN": 38.86}]}, {"quantity": "the potential energy at the step with the greatest force on the projectile, in eV", "methods_and_checks": ["Single points in VASP on structures from one r²SCAN trajectory for each member, counted from the slab at rest and the projectile far away. All the methods share those structures, and what an impact leaves is partly chance, so their agreement doesn't make a jump between members a trend. No such energy has been checked against a measurement."], "members": [{"member": "a point 0.1 Å from the highest Si atom", "note": "The run in r²SCAN was stopped early, at 167 fs. Its own record lists a doubt.", "r²SCAN": 23.85, "r²SCAN+rVV10": 23.73, "PBEsol": 23.02, "RPBE": 24.35}, {"member": "a point 0.1 Å from the highest atom, which is F", "note": "The run in r²SCAN was stopped early, at 127 fs. Its own record lists a doubt."}, {"member": "a point 0.1 Å from the middle of the widest gap between the top atoms", "note": "Its own record lists a doubt.", "r²SCAN": 22.4, "r²SCAN+rVV10": 22.16, "PBEsol": 21.08, "RPBE": 22.68}, {"member": "point 1 of an evenly scattered sequence", "note": "Its own record lists a doubt.", "r²SCAN": 22.34, "r²SCAN+rVV10": 22.18, "PBEsol": 21.32, "RPBE": 22.62}], "agreement": {"margin": 0.2, "all methods": {"on_each_member's_sign": {"agree": 3, "disagree": 0}, "on_each_pair's_order": {"agree": 2, "disagree": 0, "too_close_to_tell": 1}}, "r²SCAN+rVV10 against r²SCAN": {"on_each_member's_sign": {"agree": 3, "disagree": 0}, "on_each_pair's_order": {"agree": 2, "disagree": 0, "too_close_to_tell": 1}, "mean_difference": -0.173, "mean_absolute_difference_as_percent_of_the_mean_size": 0.8, "mean_absolute_difference_in_changes_between_members_as_percent_of_their_mean_size": 7.9}, "PBEsol against r²SCAN": {"on_each_member's_sign": {"agree": 3, "disagree": 0}, "on_each_pair's_order": {"agree": 2, "disagree": 0, "too_close_to_tell": 1}, "mean_difference": -1.06, "mean_absolute_difference_as_percent_of_the_mean_size": 4.6, "mean_absolute_difference_in_changes_between_members_as_percent_of_their_mean_size": 32.5}, "RPBE against r²SCAN": {"on_each_member's_sign": {"agree": 3, "disagree": 0}, "on_each_pair's_order": {"agree": 2, "disagree": 0, "too_close_to_tell": 1}, "mean_difference": 0.353, "mean_absolute_difference_as_percent_of_the_mean_size": 1.5, "mean_absolute_difference_in_changes_between_members_as_percent_of_their_mean_size": 14.6}}}]}